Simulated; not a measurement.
{"formula": "Li5ReN4", "space_group": "Pmmn", "property": "orbital make-up of the electronic states", "method": {"name": "r²SCAN, with Löwdin's projections of the states", "program": "our DFT code", "known_error": "In our tests on 61 crystals, our DFT code and VASP agreed within 0.05 eV on a centre and 1 point on a share nine times in ten, but another choice of orbitals often changes a share by 10 to 60% of itself, and typically moves a centre by 0.1 eV, or by 0.3 for an early metal's d and 0.7 for a metal's p."}, "notes": ["Our DFT code projects the states on free atoms' orbitals, made orthogonal by Löwdin's method, and our own script averages over energy, so counts and shares are approximate.", "A shell's centre is the mean energy of the middle 80% of its filled states, over all its element's atoms, and its marks are the means around their 10% and 90% points. Its count includes its share of the bonds, so a formally empty shell has one too.", "What a shell has below the lowest energy that is counted, as in the 2s bands of N, O and F, is left out, so its count can be short.", "Energies are from the valence-band top, and states are counted down to −12 eV. A shell may have gaps between its marks, so its centre is a mean and needn't be a level. Weight in a distant band can pull a mark far out, and the centre too.", "The shares of the highest filled and the lowest empty state are means over any states that are degenerate with them. Those within 0.3 eV can differ, since a flatter band nearby can outweigh that state.", "The rest of the states lies in shells that aren't named, such as most elements' outer s, or in no orbital, as between the atoms. Most metals' empty p shells aren't projected on, so their neighbours' counts and shares take in part of that weight.", "These states are calculated without spin–orbit coupling, which would split Re 5d.", "The remaining notes are on the crystal's structure and ground state.", "The gap in r²SCAN is typically 20 to 30% too narrow, by our tests."], "structure": {"origin_choice": 2, "cell": {"a": 6.602, "b": 6.683, "c": 4.866}, "sites": [["Li", "2a", 0.25, 0.25, 0.1983], ["Li", "8g", 0.0127, 0.5514, 0.2553], ["Re", "2b", 0.25, 0.75, 0.7775], ["N", "4e", 0.25, 0.5219, 0.9815], ["N", "4f", 0.5204, 0.25, 0.427]], "relaxed_in": "r²SCAN", "starting_structure": "a calculated one from the Materials Project"}, "values": {"filled_shells": {"Re 5d": {"electrons_per_atom": 4.3, "centre_eV": -3.99, "lower_mark_eV": -4.5, "upper_mark_eV": -3.3}, "N 2p": {"electrons_per_atom": 4.4, "centre_eV": -1.9, "lower_mark_eV": -4.2, "upper_mark_eV": -0.3}}, "shares_within_0.3_eV_of_the_valence_band_top_percent": {"N 2p": 96, "the rest": 4}, "shares_within_0.3_eV_of_the_conduction_band_bottom_percent": {"Re 5d": 45, "N 2p": 36, "the rest": 19}, "shares_of_the_highest_filled_state_percent": {"N 2p": 98, "the rest": 2}, "shares_of_the_lowest_empty_state_percent": {"Re 5d": 48, "N 2p": 33, "the rest": 19}}, "ground_state": {"method": "r²SCAN", "program": "our DFT code", "energy_above_hull_meV_per_atom": 0, "magnetic_order": "none"}, "run_times": {"this_property": ["Our DFT code, r²SCAN single point with density of states (20 atoms, 80 k-points, 972-point k-mesh for the density of states): 24 s on 16 vCPUs (AMD EPYC)."]}}